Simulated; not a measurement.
{"formula": "Ni2CuGa", "space_group": "Fm-3m", "property": "plasma frequency and Fermi velocity", "method": {"name": "r²SCAN", "program": "The DFT code and BoltzTraP2 26.3.1", "known_error": "In our tests on 28 metals, its plasma frequencies missed the measured ones by 13% in the median and were mostly too high, most of all in the magnets Fe and FeSn, at 1.7 and 2.6 times the measured."}, "notes": ["BoltzTraP2 interpolated the bands from 145 irreducible k-points. The sums over the Fermi surface are at 300 K, without spin–orbit coupling. The plasma frequency is Drude's, unscreened. All electrons are taken to have one mean free path λ, which isn't calculated. Correlations that make electrons heavier are left out."], "caution": "The crystal's structure or ground state is in some doubt; see the notes after the results.", "values": {"plasma_frequency_eV": 6.25, "rms_fermi_velocity_1e5_m_per_s": 5.32, "resistivity_times_mean_free_path_1e-16_ohm_m2": 7.18}, "structure": {"cell": {"a": 5.659}, "sites": [["Ni", "8c", 0.25, 0.25, 0.25], ["Cu", "4a", 0, 0, 0], ["Ga", "4b", 0.5, 0.5, 0.5]], "relaxed_in": "r²SCAN", "starting_structure": "a calculated one from the Alexandria database"}, "ground_state": {"method": "r²SCAN", "program": "dft", "energy_above_hull_meV_per_atom": 19, "magnetic_order": "none"}, "notes_on_the_results": {"notes": ["On their own k-mesh, these sums have 0.60 states per eV and atom at the Fermi level.", "The remaining notes are on the crystal's structure and ground state.", "The crystal lies 19 meV per atom above another structure of this formula, one from our own calculations in space group I4/mmm."]}, "run_times": {"this_property": ["r²SCAN single point with band energies, 3 runs (4 atoms, 1,024 k-points): from 6 s (bands at 72 k-points) to 10 s (bands at 320 k-points) on 4 vCPUs (AMD EPYC), summing to 24 s.", "BoltzTraP2, band interpolation and Boltzmann transport, 2 runs (4 atoms, 3 bands): 9 s (72 irreducible k-points) and 9 s (145 irreducible k-points) on 4 vCPUs (Intel Xeon).", "Together these used 2.8 vCPU-minutes."]}}